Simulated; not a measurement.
{"material": "amorphous Cu₆₇Zr₃₃", "family": "amorphous metals", "design": {"base": "Cu", "second": "Zr", "second_percent": 33, "third": null, "third_percent": 0, "fourth": null, "fourth_percent": 0}, "nominal_atomic_percent": {"Cu": 67.0, "Zr": 33.0}, "method": "One cell of this glass, which learned potentials quenched from the melt and DFT then relaxed. One cell's values scatter about the glass's. So fast a quench leaves more disorder than a real glass has, and the composition may really crystallise or unmix. VASP then calculated the cells in r²SCAN at one k-point, without spin. A cell counts as relaxed if no force is over 0.15 eV/Å. A learned potential proposes how the ions follow a strain, and directions in which it slides are pinned. That can leave one cell's modulus a fifth too high. The moduli are Voigt's averages, an upper bound. Neighbours are counted within the mean of their solid-angle shells, and their means are over the atoms. The mean bond length averages each kind of bond's median. The formation energy is from the elements' crystals and molecules, whose runs had their own cutoff and k-meshes, with no correction.", "check_against_measurements": {"summary": "Against measurements on amorphous metals, this method's mean error, and its root-mean-square error in a change, were: density 3% high and 9% (31 cases); Young's modulus 9% low and 17% (58 cases, and 2 with no value). Over amorphous materials of all sorts, they were 1% high and 2% for 50 bond lengths, and 1% high and 13% for 53 coordination numbers. No formation energy or thermal conductivity was compared. Magnetisations were compared almost only for alloys rich in Fe, Co and Ni. The spins start parallel, so a dilute alloy can keep a moment here and really be no ferromagnet, as Co₄₅Y₅₅ did, with 0.12 T.", "properties": {"density": {"bar": "missed, with an error in a change of 9%, against a bar of 5.5% and 80% for predicting no change", "least_change_taken_as_resolved": "10%"}, "Young's modulus": {"bar": "missed, with an error in a change of 17% (20% among films), against a bar of 11% and 81% for predicting no change", "least_change_taken_as_resolved": "22%"}}}, "caution": "Some of these results are doubtful; see the notes after them.", "atoms_in_the_cell": {"Cu": 66, "Zr": 33}, "density_g_per_cm3": 7.855, "mean_coordination": 11.96, "mean_bond_length_angstrom": 2.775, "formation_energy_ev_per_atom": -0.052, "failures": ["It gave no elastic constants. The learned potential, which proposes the ions' moves, kept sliding into other minima."], "structure_from_the_learned_potential": {"cubic_cell_side_angstrom": 11.507, "positions_angstrom": {"Cu": [[0.34, 4.445, 1.279], [6.369, 8.803, 9.703], [2.674, 3.161, 7.353], [6.892, 4.567, 11.095], [1.832, 8.14, 0.477], [1.636, 0.49, 2.394], [6.05, 4.858, 7.342], [1.49, 8.69, 9.454], [8.25, 6.535, 4.242], [3.32, 9.737, 7.629], [0.133, 9.196, 5.402], [10.678, 9.26, 9.814], [9.699, 5.043, 5.783], [10.175, 1.09, 7.205], [9.998, 11.392, 11.148], [4.73, 0.234, 11.272], [7.622, 1.395, 8.116], [8.895, 0.948, 3.325], [0.41, 2.682, 3.292], [10.892, 4.053, 10.008], [9.698, 9.935, 6.686], [3.06, 0.739, 7.267], [3.089, 6.9, 3.482], [5.129, 6.627, 11.024], [7.59, 7.394, 11.416], [6.311, 1.653, 4.287], [9.055, 5.809, 10.351], [4.13, 9.695, 3.329], [0.873, 1.659, 6.474], [0.731, 3.969, 5.627], [0.649, 6.67, 2.109], [6.784, 6.255, 9.252], [2.519, 1.274, 0.015], [9.345, 11.071, 8.837], [8.048, 4.07, 3.801], [8.329, 11.011, 1.472], [11.484, 7.879, 7.717], [9.995, 2.693, 5.005], [6.268, 5.25, 5.002], [10.851, 4.88, 3.657], [9.785, 1.86, 9.567], [9.005, 3.347, 11.433], [9.734, 3.07, 2.353], [3.296, 8.309, 5.481], [10.145, 5.819, 8.037], [4.143, 7.951, 1.558], [7.784, 3.231, 6.075], [3.647, 2.051, 9.418], [10.682, 3.385, 7.439], [1.883, 4.734, 3.511], [2.632, 11.209, 9.497], [7.78, 6.332, 6.726], [2.402, 2.91, 1.824], [2.59, 7.355, 7.673], [2.635, 6.572, 10.133], [6.001, 2.762, 9.339], [7.846, 7.978, 2.323], [3.242, 10.262, 1.152], [9.779, 7.561, 5.967], [1.913, 3.922, 10.7], [7.32, 10.265, 7.872], [8.263, 9.795, 10.667], [10.753, 11.143, 2.009], [6.727, 10.731, 3.426], [7.503, 8.845, 5.943], [10.401, 7.381, 3.508]], "Zr": [[11.356, 2.007, 0.588], [11.261, 0.319, 4.515], [1.266, 9.164, 2.877], [5.269, 2.414, 6.669], [10.022, 8.755, 0.918], [1.192, 5.181, 8.125], [5.312, 7.73, 7.42], [4.693, 3.141, 0.271], [8.745, 8.051, 8.558], [2.702, 2.313, 4.678], [4.78, 3.759, 3.332], [0.561, 10.577, 7.746], [2.937, 5.592, 1.116], [7.172, 2.47, 1.813], [4.217, 4.799, 9.136], [0.863, 6.694, 5.248], [6.152, 5.838, 1.927], [3.882, 8.899, 10.369], [5.299, 10.701, 5.704], [6.166, 9.594, 0.982], [0.951, 1.868, 9.133], [3.61, 5.335, 5.827], [0.949, 10.61, 11.395], [8.105, 0.384, 5.782], [4.427, 0.772, 2.5], [2.452, 10.8, 5.127], [0.04, 6.615, 10.706], [5.689, 7.794, 4.212], [5.232, 11.411, 8.707], [8.285, 3.962, 8.663], [9.321, 5.667, 1.544], [7.425, 0.918, 10.753], [9.204, 9.581, 3.961]]}}, "structure_relaxed_by_dft": {"cubic_cell_side_angstrom": 11.505, "positions_angstrom": {"Cu": [[0.354, 4.443, 1.355], [6.367, 8.829, 9.748], [2.71, 3.169, 7.307], [6.882, 4.671, 11.167], [1.711, 8.201, 0.446], [1.663, 0.531, 2.384], [6.096, 4.9, 7.308], [1.504, 8.644, 9.395], [8.26, 6.448, 4.197], [3.285, 9.716, 7.605], [0.147, 9.179, 5.41], [10.722, 9.159, 9.854], [9.62, 5.043, 5.782], [10.168, 1.085, 7.199], [9.908, 11.449, 11.288], [4.652, 0.231, 11.195], [7.732, 1.45, 8.137], [8.832, 0.909, 3.37], [0.442, 2.638, 3.325], [10.885, 4.053, 9.932], [9.738, 9.937, 6.737], [3.083, 0.749, 7.179], [3.118, 6.887, 3.473], [5.132, 6.716, 11.016], [7.584, 7.379, 11.454], [6.411, 1.697, 4.228], [9.068, 5.841, 10.396], [4.139, 9.663, 3.303], [0.889, 1.675, 6.442], [0.754, 3.978, 5.634], [0.624, 6.673, 2.097], [6.802, 6.282, 9.262], [2.472, 1.352, 11.458], [9.603, 11.066, 8.932], [7.907, 3.958, 3.76], [8.251, 10.97, 1.51], [11.471, 7.861, 7.721], [10.006, 2.707, 4.998], [6.263, 5.224, 4.965], [10.86, 4.847, 3.687], [9.772, 1.853, 9.647], [9.021, 3.41, 11.419], [9.725, 3.023, 2.435], [3.173, 8.37, 5.43], [10.182, 5.798, 8.015], [4.039, 7.986, 1.51], [7.847, 3.201, 6.102], [3.685, 2.077, 9.341], [10.662, 3.379, 7.406], [1.892, 4.734, 3.504], [2.651, 11.273, 9.457], [7.709, 6.453, 6.656], [2.439, 2.891, 1.818], [2.604, 7.309, 7.619], [2.659, 6.58, 10.108], [6.074, 2.769, 9.402], [7.831, 8.008, 2.351], [3.167, 10.32, 1.163], [9.761, 7.544, 5.974], [1.908, 3.917, 10.672], [7.504, 10.356, 8.087], [8.365, 9.693, 10.686], [10.735, 11.139, 2.049], [6.726, 10.581, 3.506], [7.472, 8.998, 6.069], [10.402, 7.334, 3.549]], "Zr": [[11.353, 2.045, 0.606], [11.21, 0.304, 4.557], [1.25, 9.155, 2.878], [5.309, 2.414, 6.713], [10.066, 8.701, 0.984], [1.235, 5.125, 8.134], [5.287, 7.747, 7.434], [4.688, 3.176, 0.201], [8.778, 8.032, 8.55], [2.794, 2.345, 4.64], [4.824, 3.749, 3.222], [0.638, 10.559, 7.672], [2.908, 5.584, 1.07], [7.229, 2.369, 1.649], [4.27, 4.826, 9.104], [0.849, 6.69, 5.259], [6.051, 5.947, 1.996], [3.849, 8.926, 10.387], [5.154, 10.737, 5.693], [6.101, 9.56, 1.028], [0.931, 1.839, 9.119], [3.637, 5.321, 5.784], [0.887, 10.696, 11.31], [8.053, 0.356, 5.828], [4.506, 0.761, 2.501], [2.401, 10.909, 4.953], [0.045, 6.543, 10.764], [5.706, 7.825, 4.333], [5.221, 11.304, 8.61], [8.308, 4.008, 8.685], [9.214, 5.608, 1.62], [7.292, 0.661, 10.601], [9.233, 9.556, 4.02]]}}, "notes_on_the_results": {"known_limit": "This method's moduli of metallic glasses are probably too high for r²SCAN, because DFT's stresses are taken along the ions' moves that a learned potential proposes. "}, "run_times": ["melt and quench on the learned potential PET-MAD-S 1.6 (with VASP's single points, to correct its pressure), 6 runs (99 to 101 atoms): 4,206 to 12,825 s each on 4 vCPUs (AMD EPYC, Intel Xeon).", "r²SCAN relaxation in VASP, 6 runs (99 to 101 atoms): 1,147 to 3,211 s each on 16 vCPUs (AMD EPYC, Intel Xeon).", "r²SCAN elastic constants in VASP, 5 runs (99 to 101 atoms): 1,520 to 8,228 s each on 16 vCPUs (AMD EPYC, Intel Xeon).", "r²SCAN elastic constants in VASP, with no result: 2,027 s on 16 vCPUs (AMD EPYC)."]}